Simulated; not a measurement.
{"formula": "Cu2HgGeSe2S2", "space_group": "C2", "property": "Pockels effect", "method": {"name": "r²SCAN perturbation theory for χ⁽²⁾, the Raman tensors, the Born charges and the vibrations at Γ, in a clamped cell at 0 K and at low optical frequency", "program": "The DFT code, with our own scripts for combining those by Veithen, Gonze and Ghosez's formula", "known_error": "The error of these figures isn't known, since our tests against measurement counted no such run."}, "notes": ["Copper's filled 3d levels lie too high in r²SCAN, which often makes the gap far too narrow, so the electrons' response may be several times too large.", "The values leave out spin–orbit coupling.", "The remaining notes are on the crystal's structure and ground state.", "The ground state's two gaps alone don't show whether spin–orbit coupling has inverted the bands.", "r²SCAN puts Cu's and Ag's filled d levels too high, so such a compound's gap is typically 0.6 to 1.1 eV too narrow, and can close."], "structure": {"cell": {"a": 12.11, "b": 5.64, "c": 5.656, "beta": 117.1}, "sites": [["Cu", "4c", 0.2505, 0, 0.2803], ["Hg", "2a", 0, 0.5024, 0], ["Ge", "2b", 0, 0.0176, 0.5], ["Se", "4c", 0.1398, 0.7805, 0.8652], ["S", "4c", 0.1323, 0.234, 0.4036]], "relaxed_in": "r²SCAN", "starting_structure": "a calculated one from the Open Quantum Materials Database"}, "values": {"largest_r_pm_per_V": null, "largest_n3r_pm_per_V": null, "largest_n3r_over_the_permittivity_along_the_field_pm_per_V": null}, "ground_state": {"method": "r²SCAN", "program": "dft", "energy_above_hull_meV_per_atom": 19, "magnetic_order": "none"}, "notes_on_the_results": {"notes": ["This run failed a check, so its figures are only in these notes, as calculated, and aren't given as values. In r²SCAN the gap is only 0.06 eV, under our limit of 0.3 eV, below which a response of third order may be far off. In r²SCAN the least direct gap is only 0.06 eV, under our limit of 0.7 eV, below which a response of third order depends strongly on the gap, and may not be converged. In r²SCAN the gap is only 0.06 eV, under our limit of 0.1 eV, below which the response to a field may not be converged.", "The electrons' response keeps r²SCAN's own gap, which is about 0.1 eV on its k-mesh, though a mesh can miss the band edges. The cell is clamped, as above its acoustic resonances, so the part that a piezoelectric strain adds is left out.", "r in pm/V, with its electrons' and its ions' parts in brackets, and x along a, y along b and z normal to both: r₄₃ = −91.8 (−93.9, +2.04), r₃₂ = −78.2 (−81.7, +3.52), r₂₂ = −50.8 (−50.9, +0.08), r₄₁ = −12.0 (−13.7, +1.70), r₆₁ = −11.7 (−10.7, −1.00), r₁₂ = −10.2 (−10.1, −0.07), and the other independent entries are smaller.", "The largest coefficient for any polarisation of the light and direction of the field is 114 pm/V, for light polarised at θ = 42° from z and φ = 86° from x, and a field at θ = 36° from z and φ = 79° from x. The clamped permittivity along that field is 21.1.", "Of that coefficient, taken as positive, the electrons give +117 pm/V and the ions −3.06. The ions' largest parts come from the vibrations at 40 cm⁻¹ (−1.74 pm/V, with its kinetic energy 48% on Hg, 30% on Cu and 17% on Se) and 134 cm⁻¹ (+1.27 pm/V, with 51% on Cu, 23% on Se and 14% on Hg).", "The electrons' refractive index n at low frequency is 3.638 for light polarised at θ = 61° from z and φ = 180° from x; 3.737 along b; 4.099 at θ = 29° from z and φ = 0° from x (x lies along a, and z is normal to a and b). A field E changes the refractive index n by −n³rE/2.", "The product n³r reaches 6744 pm/V, for about the same light and field as r.", "The ratio of n³r to the clamped permittivity along the field reaches 320 pm/V, for about the same light and field as n³r."]}, "run_times": {"this_property": ["r²SCAN DFPT Raman tensors and χ⁽²⁾ with their ground state (8 atoms, 4×4×4 k-mesh, 9×9×9 k-mesh for the density and further k-points of its own for the field's response): 22 min on 16 vCPUs (AMD EPYC).", "r²SCAN DFPT Γ-point phonons, permittivity and Born charges with their ground state (8 atoms, 240 k-points, 1,200-point k-mesh for the density and further k-points of its own for the field's response): 3.0 min on 16 vCPUs (AMD EPYC).", "Together these used 6.7 vCPU-hours."]}}